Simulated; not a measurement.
{"formula": "C34H24N6O10Zn2", "space_group": "P-1", "property": "electric field gradients and quadrupole couplings", "method": {"name": "r²SCAN+rVV10", "program": "dft", "known_error": "In our tests on 74 crystals, 83 quadrupole couplings of various elements lay typically 10% from the measured ones, and within 25% four times in five, though small ones can be far off."}, "notes": ["The gradients are for atoms at rest. Vzz is the tensor's principal value of largest size. A coupling is the size of eQVzz/h, for the isotope's tabulated quadrupole moment Q (Stone, IAEA, INDC(NDS)-0833, 2021). A site's number counts its element's sites in the structure's order.", "Our tests had no ²H, and no ¹⁴N in a molecule. Where water or a CH₃, NH₃ or NH₄ group turns, a measured coupling is an average, and can be far smaller.", "The remaining notes are on the crystal's structure and ground state.", "The gap in r²SCAN+rVV10 is typically 20 to 30% too narrow, by our tests."], "caution": "Some of these results are doubtful; see the notes after them.", "structure": {"cell": {"a": 7.908, "b": 9.066, "c": 11.664, "alpha": 66.4, "beta": 84.01, "gamma": 77.38}, "sites": [["N", "2i", 0.246, 0.4636, 0.0128], ["N", "2i", 0.2411, 0.715, 0.3054], ["N", "2i", 0.2611, 0.2806, 0.6799], ["H", "2i", 0.0336, 0.8025, 0.5349], ["H", "2i", 0.0667, 0.1511, 0.0266], ["H", "2i", 0.1031, 0.7383, 0.4265], ["H", "2i", 0.0728, 0.3437, 0.3038], ["H", "2i", 0.1515, 0.5027, 0.3496], ["H", "2i", 0.1739, 0.1521, 0.8558], ["H", "2i", 0.3353, 0.6007, 0.7983], ["H", "2i", 0.345, 0.4247, 0.5061], ["H", "2i", 0.3347, 0.93, 0.2452], ["H", "2i", 0.3338, 0.7244, 0.971], ["H", "2i", 0.3948, 0.6396, 0.5755], ["H", "2i", 0.3927, 0.9472, 0.0264], ["Zn", "2i", 0.2191, 0.1112, 0.6156], ["C", "2i", 0.0447, 0.8863, 0.7383], ["C", "2i", 0.0621, 0.2324, 0.1753], ["C", "2i", 0.1086, 0.2361, 0.056], ["C", "2i", 0.1098, 0.3449, 0.2119], ["C", "2i", 0.2017, 0.3543, 0.9771], ["C", "2i", 0.2005, 0.4607, 0.1269], ["C", "2i", 0.2077, 0.5973, 0.275], ["C", "2i", 0.2241, 0.2617, 0.799], ["C", "2i", 0.2482, 0.374, 0.8465], ["C", "2i", 0.2413, 0.5925, 0.1564], ["C", "2i", 0.3142, 0.5111, 0.7646], ["C", "2i", 0.3208, 0.4139, 0.6019], ["C", "2i", 0.3086, 0.8364, 0.2174], ["C", "2i", 0.309, 0.7218, 0.0648], ["C", "2i", 0.3487, 0.5318, 0.6412], ["C", "2i", 0.3423, 0.8447, 0.096], ["C", "2i", 0.4718, 0.0731, 0.4371], ["O", "2i", -0.0025, 0.2512, 0.5165], ["O", "2i", 0.0849, 0.8885, 0.6305], ["O", "2i", 0.0921, 0.9822, 0.7777], ["O", "2i", 0.3441, 0.1805, 0.4429], ["O", "2i", 0.4426, 0.9273, 0.6593]], "relaxed_in": "r²SCAN+rVV10", "starting_structure": "a measured one from the Crystallography Open Database"}, "values": {"sites": {"N1": {"Vzz_1e21_V_per_m2": -10.1, "asymmetry": 0.25, "Vzz_axis": "at 59° to its shortest bond (to C)", "isotope": "14N", "quadrupole_coupling_size_MHz": 4.98, "highest_NQR_line_MHz": 4.04}, "N2": {"Vzz_1e21_V_per_m2": -8.74, "asymmetry": 0.26, "Vzz_axis": "at 59° to its shortest bond (to C)", "isotope": "14N", "quadrupole_coupling_size_MHz": 4.32, "highest_NQR_line_MHz": 3.52}, "N3": {"Vzz_1e21_V_per_m2": -6.74, "asymmetry": 0.15, "Vzz_axis": "at 59° to its shortest bond (to C)", "isotope": "14N", "quadrupole_coupling_size_MHz": 3.33, "highest_NQR_line_MHz": 2.63}, "H1": {"Vzz_1e21_V_per_m2": 3.13, "asymmetry": 0.12, "isotope": "2H", "quadrupole_coupling_size_MHz": 0.216, "highest_NQR_line_MHz": 0.169}, "H2": {"Vzz_1e21_V_per_m2": 2.89, "asymmetry": 0.05, "isotope": "2H", "quadrupole_coupling_size_MHz": 0.2, "highest_NQR_line_MHz": 0.152}, "H3": {"Vzz_1e21_V_per_m2": 2.83, "asymmetry": 0.13, "isotope": "2H", "quadrupole_coupling_size_MHz": 0.195, "highest_NQR_line_MHz": 0.153}, "H4": {"Vzz_1e21_V_per_m2": 2.88, "asymmetry": 0.08, "isotope": "2H", "quadrupole_coupling_size_MHz": 0.199, "highest_NQR_line_MHz": 0.153}, "H5": {"Vzz_1e21_V_per_m2": 2.73, "asymmetry": 0.1, "isotope": "2H", "quadrupole_coupling_size_MHz": 0.188, "highest_NQR_line_MHz": 0.146}, "H6": {"Vzz_1e21_V_per_m2": 2.77, "asymmetry": 0.08, "isotope": "2H", "quadrupole_coupling_size_MHz": 0.191, "highest_NQR_line_MHz": 0.147}, "H7": {"Vzz_1e21_V_per_m2": 2.82, "asymmetry": 0.01, "isotope": "2H", "quadrupole_coupling_size_MHz": 0.195, "highest_NQR_line_MHz": 0.147}, "H8": {"Vzz_1e21_V_per_m2": 2.82, "asymmetry": 0.06, "isotope": "2H", "quadrupole_coupling_size_MHz": 0.195, "highest_NQR_line_MHz": 0.149}, "H9": {"Vzz_1e21_V_per_m2": 2.76, "asymmetry": 0.07, "isotope": "2H", "quadrupole_coupling_size_MHz": 0.191, "highest_NQR_line_MHz": 0.147}, "H10": {"Vzz_1e21_V_per_m2": 2.83, "asymmetry": 0.03, "isotope": "2H", "quadrupole_coupling_size_MHz": 0.196, "highest_NQR_line_MHz": 0.148}, "H11": {"Vzz_1e21_V_per_m2": 2.89, "asymmetry": 0.05, "isotope": "2H", "quadrupole_coupling_size_MHz": 0.2, "highest_NQR_line_MHz": 0.152}, "H12": {"Vzz_1e21_V_per_m2": 2.93, "asymmetry": 0.05, "isotope": "2H", "quadrupole_coupling_size_MHz": 0.203, "highest_NQR_line_MHz": 0.154}, "Zn": {"Vzz_1e21_V_per_m2": 1.83, "asymmetry": 0.85, "isotope": "67Zn", "quadrupole_coupling_size_MHz": 5.41, "highest_NQR_line_MHz": 1.47}, "C1": {"Vzz_1e21_V_per_m2": 3.55, "asymmetry": 0.26}, "C2": {"Vzz_1e21_V_per_m2": 3.07, "asymmetry": 0.37}, "C3": {"Vzz_1e21_V_per_m2": 3.03, "asymmetry": 0.04}, "C4": {"Vzz_1e21_V_per_m2": 3.43, "asymmetry": 0.11}, "C5": {"Vzz_1e21_V_per_m2": 2.4, "asymmetry": 0.51}, "C6": {"Vzz_1e21_V_per_m2": 2.57, "asymmetry": 0.52}, "C7": {"Vzz_1e21_V_per_m2": 3.03, "asymmetry": 0.61}, "C8": {"Vzz_1e21_V_per_m2": 2.87, "asymmetry": 0.86}, "C9": {"Vzz_1e21_V_per_m2": 2.72, "asymmetry": 0.3}, "C10": {"Vzz_1e21_V_per_m2": 2.71, "asymmetry": 0.32}, "C11": {"Vzz_1e21_V_per_m2": 4.14, "asymmetry": 0.13}, "C12": {"Vzz_1e21_V_per_m2": 3.03, "asymmetry": 0.84}, "C13": {"Vzz_1e21_V_per_m2": 3.07, "asymmetry": 0.63}, "C14": {"Vzz_1e21_V_per_m2": 4.0, "asymmetry": 0.1}, "C15": {"Vzz_1e21_V_per_m2": 3.1, "asymmetry": 0.09}, "C16": {"Vzz_1e21_V_per_m2": 2.83, "asymmetry": 0.21}, "C17": {"Vzz_1e21_V_per_m2": 3.73, "asymmetry": 0.26}, "O1": {"Vzz_1e21_V_per_m2": -11.6, "asymmetry": 0.79, "isotope": "17O", "quadrupole_coupling_size_MHz": 7.17, "highest_NQR_line_MHz": 1.96}, "O2": {"Vzz_1e21_V_per_m2": -11.7, "asymmetry": 0.63, "isotope": "17O", "quadrupole_coupling_size_MHz": 7.23, "highest_NQR_line_MHz": 2.03}, "O3": {"Vzz_1e21_V_per_m2": -10.2, "asymmetry": 0.84, "isotope": "17O", "quadrupole_coupling_size_MHz": 6.34, "highest_NQR_line_MHz": 1.72}, "O4": {"Vzz_1e21_V_per_m2": -11.2, "asymmetry": 0.6, "isotope": "17O", "quadrupole_coupling_size_MHz": 6.95, "highest_NQR_line_MHz": 1.97}, "O5": {"Vzz_1e21_V_per_m2": -11.4, "asymmetry": 0.53, "isotope": "17O", "quadrupole_coupling_size_MHz": 7.06, "highest_NQR_line_MHz": 2.02}}}, "ground_state": {"method": "r²SCAN+rVV10", "program": "dft", "energy_above_hull_meV_per_atom": 199, "magnetic_order": "none"}, "notes_on_the_results": {"notes": ["By Löwdin's projections, N1's p orbital along the axis of Vzz holds 1.62 electrons, and the two across it 1.14 each on average; N2's p orbital along the axis of Vzz holds 1.57 electrons, and the two across it 1.16 each on average; N3's p orbital along the axis of Vzz holds 1.59 electrons, and the two across it 1.20 each on average. These counts move charge from anions to cations, so they compare only between sites with like neighbours, and to about 0.03 electron. In our tests such counts followed large changes of a gradient, but not always those of about 10%.", "Where the asymmetry is near 1, Vzz's sign and axis say little.", "The remaining notes are on the crystal's structure and ground state.", "Its volume ends 6% smaller than in the measured structure from which it began. The calculation leaves out thermal and zero-point expansion."]}, "run_times": {"this_property": ["r²SCAN+rVV10 single point with electric field gradients (76 atoms, 60 k-points): 36 s on 16 vCPUs (AMD EPYC).", "r²SCAN+rVV10 single point (76 atoms, 60 k-points): 62 s on 16 vCPUs (AMD EPYC).", "Together these used 26 vCPU-minutes."]}}